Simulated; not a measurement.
{"formula": "Nb3TeICl6", "space_group": "P3m1", "property": "relaxed structure and formation energy", "method": {"name": "r²SCAN+rVV10", "program": "dft", "known_error": "On layered crystals in our tests, it missed measured formation enthalpies by 0.08 eV per atom and volumes by 1.9% on average. Its competing phases and elements may have used any of our builds. Put on one zero, their energies agreed within 0.13 meV per atom in nine of ten, but about one magnetic run in fifty ended in another state."}, "notes": ["The values with spin–orbit coupling rest on a further run, with no atom moved. All the others leave it out.", "The hull is built from a list of measured and predicted phases of these elements, in the same method. Most of those were relaxed by a learned potential and then loosely by DFT, which in a few left the potential's cell as it was.", "In our tests the cohesive energies of 22 transition metals missed by 0.4 eV per atom on average, and a compound carries its elements' errors in proportion.", "A label such as Cl1 counts that element's sites, in the structure's order.", "The formation energy is relative to bcc Nb, trigonal Te, solid I₂ and Cl₂ molecules.", "Our list of phases has no other structure of this formula, so none was compared."], "caution": "Some of these results are doubtful; see the notes after them.", "structure": {"cell": {"a": 7.022, "c": 6.645}, "sites": [["Nb", "3d", 0.1379, 0.8621, 0], ["Te", "1a", 0, 0, 0.3203], ["I", "1b", "1/3", "2/3", 0.7284], ["Cl", "3d", 0.4976, 0.5024, 0.1898], ["Cl", "3d", 0.8357, 0.1643, 0.7688]], "relaxed_in": "r²SCAN+rVV10", "before_relaxation": {"source": "a calculated one, made by putting other elements into a structure from the Materials Project or the Crystallography Open Database and relaxing it with the learned potential PET-OMat", "space_group": "P3m1", "cell": {"a": 7.145, "c": 7.758}, "sites": [["Nb", "3d", 0.1374, 0.8626, 0], ["Te", "1a", 0, 0, 0.2766], ["I", "1b", "1/3", "2/3", 0.772], ["Cl", "3d", 0.496, 0.504, 0.1605], ["Cl", "3d", 0.8395, 0.1605, 0.7977]]}}, "values": {"formation_energy_eV_per_atom": -1.413, "energy_above_hull_meV_per_atom": 8, "cohesive_energy_eV_per_atom": 4.34, "band_gap_eV": 0.89, "gap_is_direct": true, "least_direct_gap_eV": 0.89, "density_g_per_cm3": 4.36, "volume_Å3_per_atom": 25.8, "magnetic_order": "none", "formation_energy_with_spin_orbit_eV_per_atom": -1.41, "band_gap_with_spin_orbit_eV": 0.89, "least_direct_gap_with_spin_orbit_eV": 0.89, "dimensions_of_bonding": 2, "is_polar": true, "nearest_neighbours_Å": {"Nb–Cl": 2.41, "Nb–Te": 2.71, "Nb–I": 2.98}, "neighbours": {"Nb": "4 Cl (2 at 2.41 and 2 at 2.55 Å), 1 Te at 2.71 Å, 2 Nb at 2.90 Å and 1 I at 2.98 Å [NbCl₄TeI octahedron, angles 81 to 109°]", "Te": "3 Nb at 2.71 Å", "I": "3 Nb at 2.98 Å", "Cl1": "2 Nb at 2.55 Å (108° apart)", "Cl2": "2 Nb at 2.41 Å (74° apart)"}, "lowest_mixture_of_other_formulas": [{"formula": "Nb3TeCl7", "space_group": "P-3m1", "share_of_atoms": 0.857, "formation_energy_eV_per_atom": -1.546, "structure_is_from": "the Materials Project"}, {"formula": "Nb3TeI7", "space_group": "P6_3mc", "share_of_atoms": 0.143, "formation_energy_eV_per_atom": -0.676, "structure_is_from": "the Materials Project"}], "energy_above_that_mixture_meV_per_atom": 8}, "notes_on_the_results": {"notes": ["DFT reaches this structure both by itself and after a learned potential has taken the relaxation's first steps. No distortion of lower symmetry was looked for, except any that an order of spins or orbitals brings, so the crystal may be unstable against one.", "Through its 1 Te, 1 I and 4 Cl, Nb shares edges with 4 Nb.", "The strongest bonds, judged by their lengths, form layers, and the shortest contact between those is Te–Cl at 3.59 Å.", "No lower state came from starting with parallel or opposed spins.", "The band gap is direct, at M.", "At its size, the gap in r²SCAN+rVV10 is typically 20 to 40% too narrow, by our tests, and can be under half the real one."]}, "run_times": {"relaxation_and_ground_state": ["The learned potential PET-MAD, first guess at the structure, which DFT may not use (11 atoms): 14 s on 4 vCPUs (AMD EPYC).", "r²SCAN+rVV10 single point, 7 runs (11 atoms): from 11 s (48 k-points, light settings) to 43 s (48 k-points, spin-polarised, light settings) on 4 vCPUs (Intel Xeon), summing to 3.2 min.", "r²SCAN+rVV10 relaxation, 2 runs (11 atoms): 10 s (144 k-points, 2 steps) and 11 s (80 k-points, 7 steps) on 16 vCPUs.", "r²SCAN+rVV10 relaxation, 2 runs (11 atoms): 19 s (48 k-points, 2 steps) and 30 s (36 k-points, 7 steps) on 4 vCPUs (Intel Xeon).", "r²SCAN+rVV10 single point with band energies, 2 runs (11 atoms, 5×5×5 k-mesh): 9 s (bands at 29 k-points) and 15 s (bands at 74 k-points) on 16 vCPUs (Intel Xeon).", "r²SCAN+rVV10+SOC single point with band energies (11 atoms, 48 k-points, bands at 10 k-points): 17 s on 16 vCPUs (Intel Xeon).", "Together these used 34 vCPU-minutes."]}}